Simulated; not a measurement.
{"formula": "RbKNiBr4", "space_group": "P2_1/m", "property": "effective masses", "method": {"name": "r²SCAN+U+rVV10 without spin–orbit coupling or phonons, as the bare bands' conductivity masses, averaged over each edge's carriers at 300 K", "program": "The DFT code and BoltzTraP2 26.3.1"}, "notes": ["A carrier's mass is the harmonic mean over directions.", "The distance to the next band is the least at one k-point, among the states within 0.1 eV of the edge.", "The masses are averaged over magnetic domains.", "The moments are held in their order, which a real crystal may have lost at 300 K. Another order, even of nearly the same energy, can halve or double a heavy mass.", "Values are capped at 50 mₑ. A heavier mass is only rough, and the interpolation's noise can make it far too light.", "These masses can depend strongly on the U, and with the same U two codes differed by a quarter in one of our tests. Real carriers in such a crystal may hop as small polarons, which are left out.", "The remaining notes are on the crystal's structure and ground state.", "In our tests on five chlorides and bromides, the gap in r²SCAN with a U was up to 1.5 eV too narrow.", "r²SCAN+U+rVV10 can choose the wrong magnetic order, or give one to a crystal that really has none."], "caution": "Some of these results are doubtful; see the notes after them.", "values": {"electron_mass_mₑ": "over 50", "electron_masses_by_direction_mₑ": {"along b": 34, "at 19° from the normal to the bc plane": "over 50", "at 19° from c": "over 50"}, "electron_density_of_states_mass_mₑ": 16, "effective_density_of_conduction_states_at_300_K_per_cm3": 1.5e+21, "distance_to_the_next_conduction_band_of_its_spin_eV": 0.0, "hole_mass_mₑ": 5.4, "hole_masses_by_direction_mₑ": {"along b": 2.8, "at 10° from c": 7.1, "at 10° from the normal to the bc plane": 17}, "hole_density_of_states_mass_mₑ": 4.9, "effective_density_of_valence_states_at_300_K_per_cm3": 2.8e+20, "distance_to_the_next_valence_band_of_its_spin_eV": 0.0}, "structure": {"cell": {"a": 6.852, "b": 7.312, "c": 9.723, "beta": 111.08}, "sites": [["Rb", "2e", 0.2215, 0.25, 0.4241], ["K", "2e", 0.3018, 0.25, 0.9569], ["Ni", "2e", 0.7218, 0.25, 0.8006], ["Br", "2e", 0.8803, 0.25, 0.0644], ["Br", "2e", 0.9017, 0.25, 0.631], ["Br", "4f", 0.5158, 0.4974, 0.2585]], "relaxed_in": "r²SCAN+U+rVV10 (U = 2.4 eV on Ni)", "starting_structure": "a calculated one from the Alexandria database"}, "ground_state": {"method": "r²SCAN+U+rVV10", "program": "dft", "energy_above_hull_meV_per_atom": 52, "magnetic_order": "antiferromagnetic"}, "notes_on_the_results": {"notes": ["Electrons: 33.9 mₑ along b, 51 at 19° from the normal to the bc plane and 95 at 19° from c, with a harmonic mean of 50. Their density-of-states mass, with all bands and valleys, is 15.5 mₑ. At the edge's own wavevector, the next band of its spin lies 0.02 eV higher. Among the states within 0.1 eV of the edge, that vertical distance falls to zero.", "The magnetic cell is twice as large as the crystal's primitive cell. That folds the bands, so the next band can be the same one, brought from another wavevector."], "on_the_method": {"known_error": "We have no test on magnets or on bands as narrow as its electrons' and holes', whose masses depend strongly on the functional and the U, and whose real carriers often hop as small polarons."}}, "run_times": {"this_property": ["r²SCAN+U+rVV10 single point with band energies, 5 runs (28 atoms, 45 k-points, spin-polarised): from 67 s (bands at 31 k-points) to 5.0 min (bands at 320 k-points) on 16 vCPUs (Intel Xeon), summing to 21 min.", "BoltzTraP2, band interpolation and Boltzmann transport (28 atoms, 30 bands, 509 irreducible k-points): 6 s on 4 vCPUs (AMD EPYC).", "Together these used 5.5 vCPU-hours."]}}